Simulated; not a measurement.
{"formula": "La4O4Se2S", "space_group": "Amm2", "property": "surface energy and band edges", "of": {"face": "(1 0 0)", "termination": "half a plane of LaO, with Se at 1.24 Å beneath it as cut"}, "method": {"name": "r²SCAN on a slab, with HSE06 for the band edges that are marked so", "program": "dft", "known_error": "In our tests on ten faces, ionisation energies were on average 0.4 eV off in HSE06 and 0.8 in r²SCAN, and up to 1.1 and 1.7 too low (MgO), and seven faces' affinities 0.3 and 0.4 eV off on average, and up to 0.9 and 1.2; the surface energy is untested."}, "notes": ["The band edges are the crystal's own, and leave out the face's states in the gap.", "The cut leaves half of one plane on each side, and a face that ends in a whole plane can have very different values.", "The cut breaks 7.5 La–O (2.38 to 2.44 Å), 7.5 La–Se (3.20 Å) and 3.7 Se–Se (2.48 Å) bonds per nm², for the two new faces together.", "The slab is bare and stoichiometric. A learned potential (PET-OMat) chose its cut and starting positions, from which r²SCAN relaxed it, with its middle held. A reconstruction may have been missed.", "The remaining notes are on the crystal's structure and ground state.", "The gap in r²SCAN is typically 20 to 30% too narrow, by our tests."], "caution": "Some of these results are doubtful; see the notes after them.", "structure": {"cell": {"a": 8.497, "b": 4.082, "c": 13.141}, "sites": [["La", "2a", 0, 0, 0], ["La", "2b", 0.5, 0, 0.0249], ["La", "4c", 0.2326, 0, 0.6913], ["O", "2a", 0, 0, 0.5889], ["O", "2b", 0.5, 0, 0.6232], ["O", "4c", 0.2415, 0, 0.0948], ["Se", "4c", 0.3543, 0, 0.3633], ["S", "2a", 0, 0, 0.3149]], "relaxed_in": "r²SCAN", "starting_structure": "a calculated one, made by putting other elements into a structure from the Materials Project or the Crystallography Open Database and relaxing it with the learned potential PET-OMat", "slab": {"atoms": 66, "thickness_A": 25.5, "surface_cell": {"a": 4.08, "b": 13.14, "gamma": 90.0}}}, "values": {"surface_energy_J_per_m2": 0.88, "ionisation_energy_eV": 4.75, "electron_affinity_eV": 2.79, "ionisation_energy_hse06_eV": 5.12, "electron_affinity_hse06_eV": 2.59, "gap_at_face_eV": 1.42, "filled_surface_states_above_valence_top_eV": 0.37, "empty_surface_states_below_conduction_bottom_eV": 0.16, "tensile_surface_stress_averaged_over_directions_N_per_m": 0.2, "outer_atoms_move_out_from_slab_middle_A": {"La": -0.13, "O": -0.2}}, "ground_state": {"method": "r²SCAN", "program": "dft", "energy_above_hull_meV_per_atom": 2, "magnetic_order": "none"}, "notes_on_the_results": {"notes": ["Relaxing forms new Se–S bonds of 2.27 Å.", "The surface stress isn't converged with thickness: a thinner slab gives -0.1 N/m.", "Another cut of this face, which the learned potential puts about as low or lower, wasn't calculated to the end or failed a check."]}, "run_times": {"this_property": ["The learned potential PET-OMat, first guess at the structure, which DFT may not use (11 atoms): 8 s on 4 vCPUs (AMD EPYC).", "The learned potential PET-OMat, screening and relaxations of candidate slabs, 5 runs (at most 128 atoms): from 42 s (1 face) to 5.1 min (13 faces) on 16 vCPUs, summing to 9.8 min.", "r²SCAN single point, 21 runs: from 20 s (33 atoms, 15 k-points, cell with vacuum) to 12 min (110 atoms, 28 k-points, cell with vacuum) on 16 vCPUs, summing to 45 min.", "r²SCAN single point, 12 runs: from 13 s (11 atoms, 45 k-points) to 1.8 min (33 atoms, 10 k-points, cell with vacuum) on 4 vCPUs, summing to 6.9 min.", "r²SCAN relaxation in a fixed cell (44 atoms, 8 k-points, cell with vacuum, 7 steps): 89 s on 4 vCPUs (AMD EPYC 9R45).", "r²SCAN relaxation in a fixed cell, 3 runs (cell with vacuum): from 66 s (66 atoms, 8 k-points, 7 steps) to 2.0 min (88 atoms, 4 k-points, 6 steps) on 16 vCPUs (Intel Xeon), summing to 4.2 min.", "r²SCAN single point with band energies, 2 runs (cell with vacuum): 2.5 min (66 atoms, 10 k-points, bands at 21 k-points) and 4.6 min (88 atoms, 6 k-points, bands at 14 k-points) on 16 vCPUs (Intel Xeon).", "r²SCAN single point with band energies, 2 runs (11 atoms, bands at 1 k-point): 8 s (48 k-points) and 9 s (45 k-points) on 4 vCPUs (Intel Xeon).", "HSE06 single point with band energies (11 atoms, 48 k-points, bands at 1 k-point): 32 s on 16 vCPUs (AMD EPYC).", "HSE06 single point, 2 runs (cell with vacuum): 73 s (55 atoms, 2 k-points) and 78 s (44 atoms, 3 k-points) on 16 vCPUs (Intel Xeon).", "Together these used 19 vCPU-hours.", "These runs were for 8 cuts of its faces together."]}}